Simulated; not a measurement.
{"formula": "MoCrRuPt", "space_group": "Pmmm", "property": "Bader charges", "method": {"name": "r²SCAN, with Bader's analysis of the density", "program": "our DFT code", "known_error": "In our tests on over 100 crystals, our DFT code's and VASP's mean charges of an element differed by 0.01 e in the median, and by about 0.3 e at most, in perchlorates, where our DFT code's match a calculation with all the electrons."}, "notes": ["A Bader charge is not an oxidation state: in a salt it's usually smaller, and in an alloy it also counts how the atoms share the space.", "Our own script averages the atoms' charges, and gives any maximum of the density on a bond between two like atoms of a non-metal or metalloid to those atoms.", "Electrons between the atoms, as in an electride, count as an atom's unless the density has a maximum there.", "The values leave out spin–orbit coupling.", "The remaining notes are on the crystal's structure and ground state.", "r²SCAN puts the magnetic metals Cr, Fe and Co too low in energy beside many of their compounds, so one that has been made can seem unstable, most of all where that element is among its competing phases.", "r²SCAN can give a metal moments that are too large, or that the real one lacks, and can choose the wrong order."], "values": {"mean_charges_e": {"Mo": 0.72, "Cr": 0.86, "Ru": -0.39, "Pt": -1.18}, "mean_basin_volumes_Å3": {"Mo": 13.5, "Cr": 9.9, "Ru": 15.4, "Pt": 18.2}}, "structure": {"cell": {"a": 3.766, "b": 3.81, "c": 3.975}, "sites": [["Mo", "1a", 0, 0, 0], ["Cr", "1d", 0.5, 0, 0.5], ["Ru", "1f", 0.5, 0.5, 0], ["Pt", "1g", 0, 0.5, 0.5]], "relaxed_in": "r²SCAN", "starting_structure": "a calculated one from the Alexandria database"}, "ground_state": {"method": "r²SCAN", "program": "our DFT code", "energy_above_hull_meV_per_atom": 130, "magnetic_order": "ferrimagnetic"}, "run_times": {"this_property": ["Our DFT code, r²SCAN single point with Bader charges (4 atoms, 4,050 k-points, spin-polarised): 28 s on 16 vCPUs (AMD EPYC)."]}}